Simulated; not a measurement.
{"formula": "AgAlO2", "space_group": "P6_3/mmc", "property": "point defect", "of": {"defect": "C on O's site"}, "method": {"name": "DD-RSH-CAM supercell at one k-point, with the atoms held where r²SCAN left them after a search in PBEsol, and corrected for its size", "program": "VASP 6.6.1, with our DFT code for the band gap and the permittivities, and pydefect 0.10.1 for the correction", "known_error": "Four deep acceptors' levels were 0.4 to 1.2 eV deeper than measured."}, "notes": ["Charges from +4 to −2 were calculated, in a supercell of 96 atoms whose images lie 10.0 Å apart. There, at one mean-value k-point, away from Γ, VASP relaxed 21 defect structures with PBEsol, and then, with r²SCAN, the best at each charge that the defect held. A relaxation stops, often at its first step in the second functional, once it is predicted to gain under 4 meV more in the first or 8 meV in the second, and that gain is counted. One that runs out of steps may have up to 50 meV left. The size correction (after Kumagai and Oba) uses a static permittivity of 8.1 to 11.0 by axis.", "Each charge's spin was chosen in PBEsol, at a k-point that splits degenerate levels, so a higher one may be the true one. Only the nearest neighbours are listed, so longer bonds may be left out.", "In our tests on nine oxides of Zn, Cd or main-group metals, DD-RSH-CAM's gap was always wider than the measured one, by 0.7 eV on average. So this gap may be too wide, and levels may lie nearer one edge or both than is given.", "The remaining notes are on the crystal's structure and ground state.", "r²SCAN puts Cu's and Ag's filled d levels too high, so such a compound's gap is typically 0.8 to 1.5 eV too narrow, and can close."], "caution": "Some of these results are doubtful; see the notes after them.", "values": {"host_band_gap_eV": 3.53, "stable_charges": [1, 0, -1], "transition_levels": [{"charges": "+1/0", "above_valence_band_eV": 1.23, "below_conduction_band_eV": 2.3}, {"charges": "0/-1", "above_valence_band_eV": 2.98, "below_conduction_band_eV": 0.55}]}, "structure": {"cell": {"a": 2.88, "c": 12.26}, "sites": [["Ag", "2c", "1/3", "2/3", 0.25], ["Al", "2a", 0, 0, 0], ["O", "4f", "1/3", "2/3", 0.0779]], "relaxed_in": "r²SCAN", "starting_structure": "a measured one from the Crystallography Open Database"}, "ground_state": {"method": "r²SCAN", "program": "our DFT code", "energy_above_hull_meV_per_atom": 0, "magnetic_order": "none"}, "notes_on_the_results": {"notes": ["VASP then ran DD-RSH-CAM on six of the defect's structures and on the perfect cell, with the atoms held. Those are the states that were stable in r²SCAN or might become so, and the hybrid hasn't tested any other charge. The valence-band top is the perfect cell's highest level, moved by r²SCAN's step from its k-point to the true top, and the gap of 3.5 eV is DD-RSH-CAM's by our DFT code. DD-RSH-CAM's share of exact exchange falls from 100% at short range to 19% at long range, which is the inverse of the crystal's electronic permittivity, and is half way between at 0.3 Å.", "As the Fermi level rises through the gap, the defect's charge goes from +1 to 0, then −1. (+1/0) lies 1.23 eV above the valence-band top and 2.30 eV below the conduction-band bottom. (0/−1) lies 2.98 eV above the valence-band top and 0.55 eV below the conduction-band bottom.", "Counting from the valence-band top, the study from r²SCAN's energies, in HSE06's gap of 2.8 eV, has (+1/0) at 0.99 eV; (0/−1) at 2.33 eV. That puts (+1/0) 1.85 eV and (0/−1) 0.51 eV below HSE06's conduction-band bottom.", "At a charge of −1, with one unpaired electron and 61% of the atoms' spin on one C, it has 1 Ag at 1.96 Å and 3 Al at 2.01 to 2.12 Å, where O had 3 Al at 1.92 Å and 1 Ag at 2.11 Å, and lies 0.3 Å off the site. At a charge of 0, with two unpaired electrons and 65% of the atoms' spin on one C, it has 1 Ag at 1.95 Å and 3 Al at 2.16 Å, where O had 3 Al at 1.92 Å and 1 Ag at 2.11 Å, and lies 0.3 Å off the site. At a charge of +1, with three unpaired electrons and 49% of the atoms' spin on one C, it has 1 Ag at 1.96 Å and 3 Al at 2.19 Å, where O had 3 Al at 1.92 Å and 1 Ag at 2.11 Å, and lies 0.3 Å off the site.", "At a charge of 0, DD-RSH-CAM leaves a force of 0.8 eV/Å, net of any in the perfect cell, on an atom, so that state might gain up to some tenths of an eV by relaxing."]}, "run_times": {"this_property": ["Our DFT code, r²SCAN DFPT permittivity and Born charges with their ground state (8 atoms, 300 k-points, further k-points of its own for the field's response): 9 s on 16 vCPUs (AMD EPYC).", "Our DFT code, RPA@r²SCAN dielectric matrix at one q-point with its ground state (8 atoms, 9 k-points, 790 empty bands, 150 eV screening cutoff): 6 s on 4 vCPUs (AMD EPYC).", "Our DFT code, DD-RSH-CAM single point (8 atoms, 128 k-points): 12 s on 16 vCPUs (AMD EPYC).", "Our DFT code, DD-RSH-CAM's screened stand-in single point with band energies (8 atoms, 128 k-points, bands at 2 k-points): 24 s on 16 vCPUs (AMD EPYC).", "Our DFT code, r²SCAN single point (8 atoms, 128 k-points): 5 s on 4 vCPUs (AMD EPYC).", "Our DFT code, HSE06 single point with band energies (8 atoms, 128 k-points, bands at 2 k-points): 14 s on 16 vCPUs (AMD EPYC).", "Our DFT code, r²SCAN single point with band energies (8 atoms, 300 k-points, bands at 4 k-points): 5 s on 4 vCPUs (AMD EPYC).", "Our DFT code, r²SCAN DFPT Γ-point phonons, permittivity and Born charges with their ground state (8 atoms, 300 k-points, further k-points of its own for the field's response): 13 s on 16 vCPUs (AMD EPYC).", "pydefect, finite-size charge corrections, 35 runs: 2 to 3 s each on 4 vCPUs, summing to 79 s.", "Its runs, timed or not, include those on the perfect crystal, and the semilocal search for the defect's structures."]}}